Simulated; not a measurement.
{"formula": "Cs3As", "space_group": "P6_3cm", "property": "an insulator's band gap by Slater's half-occupation idea, a semilocal stand-in for GW", "method": {"name": "the DFT-1/2 method, starting from the crystal as relaxed in r²SCAN+rVV10", "program": "VASP 6.6.1; Quantum ESPRESSO 7.5 for the free atoms' tabulated potentials", "run_in": "PBEsol-1/2", "in_general": "Ferreira, Marques and Teles's method (2008) adds to PBEsol the change in an atom's potential on losing half an electron, cut off to give the widest gap. It is self-consistent, without spin–orbit coupling. Against Tran and Blaha's measured gaps (2017), ours average 0.3 eV too wide for 32 semiconductors (at worst 1.0), and too narrow for five wide-gap oxides (0.5), seven wide-gap halides (1.0), and copper(I) oxide and halides (0.9). Quantum ESPRESSO's atomic code gives that change in the potential, and VASP the levels. Our own scripts trim the change, add it to the PAW data, choose the shells and radii, and find the band edges.", "caveats": ["Its base functional and its rule for d shells were kept here partly because the alternatives overshot measured gaps further, and this crystal may have been among those compared."]}, "structure": {"cell": {"a": 10.652, "c": 11.097}, "sites": [["Cs", "2a", 0, 0, 0], ["Cs", "4b", "1/3", "2/3", 0.1554], ["Cs", "6c", 0.29, 0, 0.2556], ["Cs", "6c", 0.3705, 0, 0.926], ["As", "6c", 0.3271, 0, 0.5894]], "relaxed_in": "r²SCAN+rVV10", "starting_structure": "a measured one from the Crystallography Open Database"}, "values": {"band_gap_in_PBEsol-1/2_in_eV": 1.32, "excess_of_the_least_direct_gap_over_the_band_gap_in_PBEsol-1/2_in_eV": 0.03}, "notes_on_the_results": {"notes": ["Band gap in PBEsol-1/2, by VASP, on the structure that r²SCAN+rVV10 gave: 1.32 eV, indirect, from a point near k = (0, 0, 0.42) to Γ. At their nearest, the two edges' k-points lie 0.24 Å⁻¹ apart. The least direct gap is 1.35 eV, at Γ. Here k is in the reciprocal axes of the conventional cell.", "In plain PBEsol, the valence top's projection on the atoms' orbitals is 76% As p and 14% Cs p. Half an electron was taken from As 4p.", "The radius was scanned on a coarser k-mesh, where plain PBEsol gives a gap of 0.11 eV. With As 4p's potential cut off at 2.06, 2.41 and 2.82 Å, the gap is 0.75, 1.09 and 1.32 eV, so 2.82 Å was taken, though that is the largest radius that was tried.", "With the correction, the projection is 79% As p and 14% Cs p at the valence top, and 82% Cs s and 11% As s at the conduction bottom. Only 39% of the bottom projects on the atoms' orbitals, so much of it lies outside their spheres, which those shares don't show.", "Band gap in r²SCAN+rVV10 itself, by our DFT code in the ground state: 0.39 eV, indirect, from a point near k = (0.25, 0, 0) to Γ."]}, "run_times": {"this_calculation": ["VASP, PBEsol-1/2 ground state and band-edge search, with the coarser runs that choose the correction (24 atoms, 3×3×3 k-mesh): 15 min on 16 vCPUs (AMD EPYC)."]}}